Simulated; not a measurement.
{"formula": "Zr5AlSn3", "space_group": "P6_3/mcm", "property": "surface energy and work function", "of": {"face": "(1 0 -1 1)", "termination": "half a plane of Al, with Zr at 0.09 Å beneath it as cut"}, "method": {"name": "r²SCAN on a slab", "program": "dft", "known_error": "In our r²SCAN tests, work functions were 0.2 eV too low on average and up to 0.7 (37 faces of 16 crystals), and five elements' mean surface energies within 21% of measurement; compounds' are untested."}, "notes": ["The surface stress is rough: in our test on one face of a metal, it went from 0.8 to 1.9 N/m with the mesh and the thickness.", "The cut leaves half of one plane on each side, and a face that ends in a whole plane can have very different values.", "The cut breaks 19.2 Zr–Sn (2.99 to 3.12 Å), 16.8 Zr–Zr (2.95 to 3.77 Å), 6.0 Zr–Al (2.77 Å), 3.6 Sn–Sn (3.56 Å) and 1.2 Al–Al (2.95 Å) bonds per nm², for the two new faces together.", "The slab is bare and stoichiometric. A learned potential (PET-OMat) chose its cut and starting positions, from which r²SCAN relaxed it. A reconstruction may have been missed, and no other thickness was tried.", "The values leave out spin–orbit coupling."], "structure": {"cell": {"a": 8.712, "c": 5.895}, "sites": [["Zr", "4d", "1/3", "2/3", 0], ["Zr", "6g", 0.2692, 0, 0.25], ["Al", "2b", 0, 0, 0], ["Sn", "6g", 0.6141, 0, 0.25]], "relaxed_in": "r²SCAN", "starting_structure": "a measured one from the Crystallography Open Database", "slab": {"atoms": 108, "thickness_A": 13.9, "surface_cell": {"a": 10.52, "b": 16.2, "gamma": 78.2}}}, "values": {"surface_energy_J_per_m2": 1.73, "work_function_eV": 3.8, "tensile_surface_stress_averaged_over_directions_N_per_m": 1.8, "outer_atoms_move_out_from_slab_middle_A": {"Al": 0.0}}, "ground_state": {"method": "r²SCAN", "program": "dft", "energy_above_hull_meV_per_atom": 0, "magnetic_order": "none"}, "notes_on_the_results": {"notes": ["Another cut of this face gives 1.76 J/m², as the mean of its two sides."]}, "run_times": {"this_property": ["The learned potential PET-OMat, first guess at the structure, which DFT may not use (18 atoms): 14 s on 4 vCPUs (AMD EPYC).", "The learned potential PET-OMat, screening and relaxations of candidate slabs, 4 runs: from 72 s (at most 112 atoms, 1 face) to 3.4 min (at most 112 atoms, 11 faces) on 16 vCPUs (AMD EPYC), summing to 7.9 min.", "r²SCAN relaxation in a fixed cell, 6 runs (cell with vacuum): from 36 s (36 atoms, 35 k-points, 5 steps) to 6.2 min (108 atoms, 12 k-points, 8 steps) on 16 vCPUs (AMD EPYC), summing to 14 min.", "r²SCAN single point, 11 runs: from 15 s (18 atoms, 539 k-points) to 4.8 min (108 atoms, 24 k-points, cell with vacuum) on 16 vCPUs (AMD EPYC), summing to 18 min.", "Together these used 11 vCPU-hours.", "These runs were for 6 cuts of its faces together."]}}